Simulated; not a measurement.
{"formula": "La3Fe2Ga3", "space_group": "C2/m", "property": "magnetic ground state among collinear orders", "method": {"name": "r²SCAN", "program": "dft", "known_error": "On metals of V to Ni other than oxides and halides in our tests, it told rightly whether a magnet has a net moment or is an antiferromagnet in 82 of 96, made strong magnets' net moments 14% too large on average, and gave moments to 13 of 22 that have no magnetic order. Its competing phases and elements may have used any of our builds. Put on one zero, their energies agreed within 0.13 meV per atom in nine of ten, but about one magnetic run in fifty ended in another state."}, "notes": ["The moments are spins alone, and a site's is that within a sphere whose radius is about 0.4 of its atom's shortest bond.", "A label such as La1 counts that element's sites, in the structure's order.", "Moments that are too large can reverse the polarisation's sign, as they do in iron.", "r²SCAN puts the magnetic metals Cr, Fe and Co too low in energy beside many of their compounds, so one that has been made can seem unstable, most of all where that element is among its competing phases.", "In our tests r²SCAN made most magnetic metals' net moments too large, a few by over half. A weak moment can be several times too large, and even a large one may not be real."], "caution": "Some of these results are doubtful; see the notes after them.", "values": {"magnetic_order": "ferromagnetic", "kind_of_order_is_decided_in_this_method": true, "net_moment_μB_per_formula_unit": 3.54, "magnetisation_T": 0.22, "site_moments_μB": {"La1": -0.08, "La2": -0.1, "Fe": 2.29, "Ga2": -0.04}, "spin_polarisation_at_fermi_level_percent": -9, "list_of_orders": [{"order": "parallel spins", "energy_meV_per_magnetic_atom": 0}, {"order": "spins opposed in none of the Fe–Fe pairs at 2.45 Å, none at 4.94 Å and all at 7.48 Å", "energy_meV_per_magnetic_atom": 8.5}, {"order": "spins opposed in none of the Fe–Fe pairs at 2.45 Å, half at 4.94 Å and none at 7.48 Å", "energy_meV_per_magnetic_atom": 13.0}, {"order": "spins opposed in none of the Fe–Fe pairs at 2.45 Å, all at 4.94 Å and none at 7.48 Å", "energy_meV_per_magnetic_atom": 23}, {"order": "spins opposed in all of the Fe–Fe pairs at 2.45 Å, all at 4.94 Å and all at 7.48 Å", "energy_meV_per_magnetic_atom": 194}]}, "structure": {"cell": {"a": 17.017, "b": 4.186, "c": 5.216, "beta": 97.3}, "sites": [["La", "2a", 0, 0, 0], ["La", "4i", 0.1544, 0, 0.5613], ["Fe", "4i", 0.2215, 0, 0.0692], ["Ga", "2d", 0, 0.5, 0.5], ["Ga", "4i", 0.3576, 0, 0.941]], "relaxed_in": "r²SCAN", "starting_structure": "a calculated one from the Alexandria database"}, "ground_state": {"method": "r²SCAN", "program": "dft", "energy_above_hull_meV_per_atom": 170}, "notes_on_the_results": {"notes": ["By their coarse meshes of k-points, the list's energies can be several meV off.", "The polarisation is averaged over about 0.1 eV, and is negative since it favours the minority spin.", "This is the lowest state found from 19 collinear starts. The list's distances and energies, per Fe, are from rougher runs with fewer k-points, on the structure relaxed from parallel spins. With the two compared states relaxed and with the full k-points, the best other state lies 5.6 meV per Fe higher. The list leaves out further states, from +25 up."]}}